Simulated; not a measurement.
{"guest": "F", "face": "NiSi(111)", "about": "F on the face and between the atoms under it. That bears on whether it gathers at the face of a growing film of NiSi, or is buried in it. The face was cut from the crystal with a = 5.16, b = 3.36, c = 5.60 Å, with Ni and Si outermost.", "coverage": "1 F atom in the cell, or 1.3 on each nm²", "method": "Plane-wave PAW DFT in VASP 6.6.1, with its usual datasets at 450 eV. rev-vdW-DF2 made the structures, from the proposals of the learned potential PET-MAD. RPBE, BEEF-vdW and r²SCAN+rVV10 are single points on those, with all lengths scaled to each one's own lattice. The face is an ideal one, in a small cell with no other defect, and energies are electronic unless they say otherwise. The slab is Ni36Si40, 10.7 Å thick with its lowest 26 atoms held, in a cell of 0.77 nm² by 24.3 Å. Its k-mesh is 2×3 shifted for structures and 4×5 shifted for energies, which are extrapolated from a Gaussian smearing of 0.2 eV, and have a dipole correction. The slab's runs have no spin, and each state was tested for a magnet from one start in rev-vdW-DF2. As the clean slab relaxed, an atom moved by 0.33 Å from the ideal cut. Against rev-vdW-DF2's, lengths are +1.0% in RPBE, +0.5% in BEEF-vdW, -0.8% in r²SCAN+rVV10. A depth is measured from the surface that a ball of radius 4 Å traces as it rolls over the film's nuclei. An atom is on the face where that is negative, shallow down to 2.15 Å, and deep from there to 4.3 Å.", "search": "PET-MAD relaxed 224 starts of the atom, on the face and under it, and found 37 minima that leave the other atoms on their sites. DFT relaxed the lowest few of each zone, and also started in up to three shallow holes where PET-MAD has no minimum. A zone's state is the lowest that ended there. Any structure in which whole planes of the film had slid was set aside, even if lower, since these values are for the unfaulted film. PET-MAD then tried 96 bands between near minima, and 48 pushes of the atom. A top is the highest saddle that DFT converged on the lowest route that was found between two states, and was followed down on both sides. A route may begin at any site on the face whose depth is less than −0.8 Å, since moves along the face are taken to be easier. A lower state or route may exist, and a hop this near the face needn't have the bulk's barrier. Last, as a test, each buried state with a film atom over 0.6 Å off its clean site was shaken at random, by about 0.08 Å an atom, and relaxed again. One such shake can miss an unstable state.", "known_errors": ["Our check against measurements, mostly quoted ones, had only lone atoms in pure metals, with no halogen and only two on a lattice site. It added the interstitials' zero-point energies. For the deepest H's energy against the enthalpy of solution in the bulk, in 14 cases (H), rev-vdW-DF2 was off by a mean 0.11 eV (24% of their mean size), and by 21% in the changes between them, which met our mark. The first figure is 42% in RPBE, 52% in BEEF-vdW and 23% in r²SCAN+rVV10. For the face's state against the deepest, beside the enthalpy of segregation, in 15 cases (C, S, Si and H), rev-vdW-DF2 was off by a mean 0.29 eV (23% of their mean size), and by 56% in the changes between them, which missed our mark. The first figure is 25% in RPBE, 25% in BEEF-vdW and 30% in r²SCAN+rVV10. Those on a lattice site were off by 0.70 eV (50%) and 0.75 eV (79%), against measurements that we had marked beforehand as weak.", "For the barriers against measured ones, most of which are of diffusion in the bulk and were set beside the inner hop's, in 15 cases (C, H, N and O), rev-vdW-DF2 was off by a mean 0.24 eV (18% of their mean size), and by 34% in the changes between them, which missed our mark. The first figure is 17% in RPBE, 19% in BEEF-vdW and 19% in r²SCAN+rVV10.", "In random samples, the differences between a case's states and tops moved by a mean 0.01 eV (1% of their mean size) and at most 0.10 eV, in 174 cases, with two more k-points each way in rev-vdW-DF2. Lone atoms' formation energies then moved by a mean 0.01 eV (1% of their mean size) and at most 0.14 eV, in 171 cases. The Bader charges' grid wasn't tested.", "Our DFT code, a second code with its own datasets, differed on the energies between states and tops by a mean 0.02 eV (1% of their mean size) and at most 0.14 eV, in 122 cases, and in r²SCAN+rVV10 by a mean 0.02 eV (1% of their mean size) and at most 0.15 eV, in 122 cases. It didn't repeat the formation energies.", "On lattice sites, a larger slab moved those differences in rev-vdW-DF2 by a mean 0.11 eV (13% of their mean size) and at most 0.53 eV, in 18 cases, and the formation energies by a mean 0.09 eV (5% of their mean size) and at most 0.59 eV, in 20 cases.", "Between the atoms, a larger slab moved those differences in rev-vdW-DF2 by a mean 0.08 eV (4% of their mean size) and at most 0.37 eV, in 9 cases, and the formation energies by a mean 0.05 eV (4% of their mean size) and at most 0.20 eV, in 9 cases.", "With three times the starts, on the same potential, 1 of 119 states and 1 of 15 tops were new or over 0.05 eV lower."], "states": {"on the face": {"formation_energy_eV": {"from": "HF less ½ H2, in the gas", "rev-vdW-DF2": -1.8, "RPBE": -1.6, "BEEF-vdW": -1.8, "r²SCAN+rVV10": -2.01, "range": "0.41 eV, 23% of their mean size", "signs": "agree"}, "in_rev-vdW-DF2": {"depth_Å": -1.63, "height_over_the_clean_face's_outermost_atoms_Å": 1.59, "nearest_neighbours_Å": {"Si": [1.63]}, "bader_charge_e": -0.85, "largest_move_of_a_film_atom_Å": 0.07, "strain_energy_of_the_film_without_its_guests_on_the_structures_mesh_eV": 0.05, "wavenumbers_cm-1": "125 140 614", "it_and_its_neighbours_Å": "F 0.00 0.00 1.59; Si -0.21 -0.39 0.02"}}, "shallow": {"formation_energy_eV": {"from": "HF less ½ H2, in the gas", "rev-vdW-DF2": 1.85, "RPBE": 2.08, "BEEF-vdW": 1.76, "r²SCAN+rVV10": 1.83, "range": "0.32 eV, 17% of their mean size", "signs": "agree"}, "energy_over_that_on_the_face_eV": {"rev-vdW-DF2": 3.66, "RPBE": 3.68, "BEEF-vdW": 3.56, "r²SCAN+rVV10": 3.84, "range": "0.28 eV, 8% of their mean size", "signs": "agree"}, "in_rev-vdW-DF2": {"depth_Å": 1.1, "height_over_the_clean_face's_outermost_atoms_Å": -1.73, "nearest_neighbours_Å": {"Si": [1.84, 1.94]}, "bader_charge_e": -0.94, "largest_move_of_a_film_atom_Å": 1.49, "strain_energy_of_the_film_without_its_guests_on_the_structures_mesh_eV": 1.96, "wavenumbers_cm-1": "178 208 306", "it_and_its_neighbours_Å": "F 0.00 0.00 -1.73; Si 1.42 0.01 -2.91; Si -1.40 -0.80 -2.82"}}, "deep": {"formation_energy_eV": {"from": "HF less ½ H2, in the gas", "rev-vdW-DF2": 2.45, "RPBE": 2.71, "BEEF-vdW": 2.41, "r²SCAN+rVV10": 2.47, "range": "0.30 eV, 12% of their mean size", "signs": "agree"}, "energy_over_that_on_the_face_eV": {"rev-vdW-DF2": 4.26, "RPBE": 4.31, "BEEF-vdW": 4.2, "r²SCAN+rVV10": 4.49, "range": "0.29 eV, 7% of their mean size", "signs": "agree"}, "in_rev-vdW-DF2": {"depth_Å": 2.26, "height_over_the_clean_face's_outermost_atoms_Å": -2.42, "nearest_neighbours_Å": {"Si": [1.78, 1.85]}, "bader_charge_e": -0.98, "largest_move_of_a_film_atom_Å": 1.35, "strain_energy_of_the_film_without_its_guests_on_the_structures_mesh_eV": 2.29, "wavenumbers_cm-1": "158 188 368", "it_and_its_neighbours_Å": "F 0.00 0.00 -2.42; Si -1.67 0.10 -1.84; Si 1.71 0.28 -3.06"}}}, "barriers": {"rates": "By transition-state theory for one atom, at kT/h over the highest in free energy of the top and the two states, with no tunnelling or count of equivalent paths. Only that atom vibrates, harmonically and as in rev-vdW-DF2, with modes under 50 cm⁻¹ raised to that. At a top it has the two modes across its own motion.", "°C": [200, 300, 400], "from the face to the shallow state": {"route": "PET-MAD's route has 2 saddles, of which DFT tried the highest 1. DFT tried the tops of 3 routes.", "methods_in_which_the_top_lies_under_a_state_so_that_the_barrier_is_only_the_rise": ["rev-vdW-DF2"], "inward": {"barrier_eV": {"rev-vdW-DF2": 3.66, "RPBE": 3.68, "BEEF-vdW": 3.56, "r²SCAN+rVV10": 3.94, "range": "0.38 eV, 10% of their mean size"}, "rev-vdW-DF2_zero_point_change_to_the_top_eV": -0.03, "rev-vdW-DF2_prefactor_at_300_°C_per_s": "5.3e+12", "log10_rate_constant_per_s": {"rev-vdW-DF2": [-25.9, -19.1, -14.2], "RPBE": [-26.2, -19.3, -14.4], "BEEF-vdW": [-24.9, -18.2, -13.6], "r²SCAN+rVV10": [-28.9, -21.6, -16.5], "range": [4.0, 3.4, 2.9]}}, "outward": {"no_single_barrier_or_rate": "In rev-vdW-DF2 on the structures' mesh, the route passes a minimum 0.20 eV under this state, at a depth of 0.3 Å, from which it has to climb 0.17 eV. That minimum would hold the atom, and the top's height wouldn't give the time that this way takes.", "top_over_this_state_eV": {"rev-vdW-DF2": -0.05, "RPBE": -0.01, "BEEF-vdW": -0.01, "r²SCAN+rVV10": 0.09, "range": "0.14 eV, of values near zero"}}, "top_in_rev-vdW-DF2": {"depth_Å": -0.03, "height_over_the_clean_face's_outermost_atoms_Å": -0.61, "nearest_neighbours_Å": {"Si": [1.99, 2.03]}, "bader_charge_e": -0.91, "largest_move_of_a_film_atom_Å": 1.66, "strain_energy_of_the_film_without_its_guests_on_the_structures_mesh_eV": 1.82, "wavenumbers_cm-1": "144 251", "it_and_its_neighbours_Å": "F 0.00 0.00 -0.61; Si 0.53 -0.06 -2.52; Si 1.13 -1.16 0.62"}, "minima_on_its_two_sides_in_rev-vdW-DF2": {"outer": {"is": "with one of the film's atoms moved by over 1.5 Å", "depth_Å": -1.64, "eV_against_the_top_on_the_structures_mesh": -2.51}, "inner": {"is": "with one of the film's atoms moved by over 1.5 Å", "depth_Å": 0.28, "eV_against_the_top_on_the_structures_mesh": -0.17}}}, "from the shallow state to the deep state": "Unknown, which doesn't show that it's high. The path has a hump, at which no saddle was found."}, "doubts": ["Some of these results are doubtful; see the notes after them."], "notes_on_the_results": {"doubts": ["The shallow state has one of the film's atoms 1.5 Å off its site, so its energy includes that rearrangement.", "The shallow state isn't the lowest that was found. A structure with one of the film's atoms moved by over 1.5 Å lies 0.20 eV lower, in rev-vdW-DF2 on the structures' mesh, and such structures weren't sought for themselves.", "The deep state has one of the film's atoms 1.4 Å off its site, so its energy includes that rearrangement.", "The top before the shallow state has a whole plane of the film shifted sideways by 0.3 Å, so its energy may depend on the slab's size.", "The top before the shallow state has a minimum on its inner side that lies 0.20 eV under that side's state, so the barrier from there is that much higher."]}, "run_times": ["rev-vdW-DF2 single points on a crystal at several volumes in VASP (8 atoms): 1,259 s on 16 vCPUs (AMD EPYC).", "RPBE single points on a crystal at several volumes in VASP (8 atoms): 200 s on 16 vCPUs (AMD EPYC).", "BEEF-vdW single points on a crystal at several volumes in VASP (8 atoms): 592 s on 16 vCPUs (AMD EPYC).", "r²SCAN+rVV10 single points on a crystal at several volumes in VASP (8 atoms): 719 s on 16 vCPUs (AMD EPYC).", "a search with the learned potential PET-MAD, 5 runs (76 to 77 atoms): 55 to 6,457 s each on 16 vCPUs (AMD EPYC).", "rev-vdW-DF2 relaxation of a slab in VASP, with the learned potential PET-MAD choosing the steps, 15 runs (76 to 77 atoms): 374 to 3,291 s each on 16 vCPUs (AMD EPYC, Intel Xeon).", "rev-vdW-DF2 single point on a slab in VASP, with Bader's charges by critic2, 5 runs (76 to 77 atoms): 875 to 1,390 s each on 16 vCPUs (AMD EPYC).", "RPBE, BEEF-vdW and r²SCAN+rVV10 single points on a slab in VASP, 5 runs (76 to 77 atoms): 2,587 to 4,677 s each on 16 vCPUs (AMD EPYC, Intel Xeon).", "rev-vdW-DF2 test for spin in VASP (76 atoms): 4,757 s on 16 vCPUs (AMD EPYC).", "rev-vdW-DF2 test for spin, force constants of a guest, and single point without it in VASP, 4 runs (77 atoms): 2,731 to 4,773 s each on 16 vCPUs (AMD EPYC).", "rev-vdW-DF2 search for a saddle in VASP, with the learned potential PET-MAD choosing the steps, 8 runs (77 atoms): 773 to 2,006 s each on 16 vCPUs (AMD EPYC, Intel Xeon).", "rev-vdW-DF2 relaxations from a saddle's two sides in VASP, with the learned potential PET-MAD choosing the steps (77 atoms): 3,682 s on 16 vCPUs (AMD EPYC).", "rev-vdW-DF2 band between two minima in VASP, with the learned potential PET-MAD choosing the steps (77 atoms): 12,670 s on 32 vCPUs (AMD EPYC).", "rev-vdW-DF2 relaxation of a molecule, and its single points in four functionals, in VASP, 2 runs (2 atoms): 132 to 278 s each on 16 vCPUs (AMD EPYC, Intel Xeon)."]}